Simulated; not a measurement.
{"formula": "La2IrPt3Al4", "space_group": "P-4m2", "property": "relaxed structure and formation energy", "method": {"name": "r²SCAN", "program": "dft", "known_error": "On alloys and other crystals with few anions or none in our tests, it missed measured formation enthalpies by 0.05 eV per atom and volumes by 1.5% on average. Its competing phases and elements may have used any of our builds. Put on one zero, their energies agreed within 0.13 meV per atom in nine of ten, but about one magnetic run in fifty ended in another state."}, "notes": ["A learned potential took the relaxation's first steps, and DFT finished it. No distortion of lower symmetry was looked for, except any that an order of spins or orbitals brings, so the crystal may be unstable against one.", "The values with spin–orbit coupling rest on a further run, with no atom moved. All the others leave it out.", "The hull is built from a list of measured and predicted phases of these elements, in the same method. Most of those were relaxed by a learned potential and then loosely by DFT, which in a few left the potential's cell as it was.", "In our tests the cohesive energies of 22 transition metals missed by 0.4 eV per atom on average, and a compound carries its elements' errors in proportion.", "The states at the Fermi level are averaged over about 0.1 eV.", "A label such as Pt1 counts that element's sites, in the structure's order.", "The formation energy is relative to double hcp La, fcc Ir, fcc Pt and fcc Al.", "Our list of phases has no other structure of this formula, so none was compared."], "structure": {"cell": {"a": 4.295, "c": 10.428}, "sites": [["La", "2g", 0, 0.5, 0.2474], ["Ir", "1a", 0, 0, 0], ["Pt", "1b", 0.5, 0.5, 0], ["Pt", "2g", 0, 0.5, 0.6332], ["Al", "1c", 0.5, 0.5, 0.5], ["Al", "1d", 0, 0, 0.5], ["Al", "2g", 0, 0.5, 0.8767]], "relaxed_in": "r²SCAN", "before_relaxation": {"source": "a calculated one from the Alexandria database", "space_group": "P-4m2", "cell": {"a": 4.31, "c": 10.468}, "sites": [["La", "2g", 0, 0.5, 0.2474], ["Ir", "1a", 0, 0, 0], ["Pt", "1b", 0.5, 0.5, 0], ["Pt", "2g", 0, 0.5, 0.6327], ["Al", "1c", 0.5, 0.5, 0.5], ["Al", "1d", 0, 0, 0.5], ["Al", "2g", 0, 0.5, 0.8757]]}}, "values": {"formation_energy_eV_per_atom": -1.153, "energy_above_hull_meV_per_atom": 9, "cohesive_energy_eV_per_atom": 5.79, "band_gap_eV": 0.0, "states_at_fermi_level_per_eV_per_atom": 0.69, "unenhanced_sommerfeld_coefficient_mJ_per_K2_per_mol_of_atoms": 1.63, "density_g_per_cm3": 10.04, "volume_Å3_per_atom": 19.23, "magnetic_order": "none", "formation_energy_with_spin_orbit_eV_per_atom": -1.145, "band_gap_with_spin_orbit_eV": 0.0, "states_at_fermi_level_with_spin_orbit_per_eV_per_atom": 0.59, "dimensions_of_bonding": 3, "is_polar": false, "nearest_neighbours_Å": {"Ir–Al": 2.5, "Pt–Al": 2.5, "La–Pt": 3.28}, "neighbours": {"La": "6 Pt (4 at 3.28 and 2 at 3.36 Å), 8 Al (4 at 3.30 and 4 at 3.40 Å) and 2 Ir at 3.36 Å", "Ir": "4 Al at 2.50 Å, 4 Pt at 3.04 Å and 4 La at 3.36 Å [distorted cuboctahedron]", "Pt1": "4 Al at 2.50 Å, 4 Ir at 3.04 Å and 4 La at 3.36 Å [distorted cuboctahedron]", "Pt2": "5 Al (1 at 2.54 and 4 at 2.56 Å) and 4 La at 3.28 Å", "Al1 and Al2": "4 Pt at 2.56 Å, 4 Al at 3.04 Å and 4 La at 3.40 Å [distorted cuboctahedron]", "Al3": "2 Ir at 2.50 Å, 3 Pt (2 at 2.50 and 1 at 2.54 Å) and 4 La at 3.30 Å"}, "lowest_mixture_of_other_formulas": [{"formula": "LaPt2Al2", "space_group": "I4/mmm", "share_of_atoms": 0.5, "formation_energy_eV_per_atom": -1.206, "structure_is_from": "Alexandria"}, {"formula": "LaIrPtAl2", "space_group": "P4/nmm", "share_of_atoms": 0.5, "formation_energy_eV_per_atom": -1.117, "structure_is_by_analogy": true}], "energy_above_that_mixture_meV_per_atom": 9}, "notes_on_the_results": {"notes": ["The relaxed crystal is itself among the listed phases, one from Alexandria.", "No lower state came from starting with parallel or opposed spins."]}, "run_times": {"relaxation_and_ground_state": ["The learned potential PET-MAD, first guess at the structure, which DFT may not use (10 atoms): 11 s on 4 vCPUs (AMD EPYC).", "r²SCAN single point, 8 runs (10 atoms): from 11 s (196 k-points, light settings) to 30 s (192 k-points, spin-polarised, light settings) on 4 vCPUs (AMD EPYC), summing to 2.7 min.", "r²SCAN single point, 4 runs (20 atoms, spin-polarised, light settings): from 15 s (98 k-points) to 22 s (96 k-points) on 16 vCPUs (AMD EPYC), summing to 72 s.", "r²SCAN relaxation (10 atoms, 196 k-points, 6 steps): 29 s on 4 vCPUs (AMD EPYC).", "r²SCAN relaxation (10 atoms, 432 k-points, 5 steps): 17 s on 16 vCPUs (AMD EPYC).", "r²SCAN single point with band energies (10 atoms, 256 k-points, bands at 115 k-points): 13 s on 16 vCPUs (AMD EPYC).", "r²SCAN single point with density of states (10 atoms, 147 k-points, 1,176-point k-mesh for the density of states): 10 s on 16 vCPUs (AMD EPYC).", "r²SCAN+SOC single point with density of states (10 atoms, 147 k-points, 1,176-point k-mesh for the density of states): 29 s on 16 vCPUs (AMD EPYC).", "Together these used 51 vCPU-minutes."]}}